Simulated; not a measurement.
{"subject": "Diffusion of Ge in place of Si, with one Si vacancy, along the (101) twin boundary of NiSi (MnP type)", "series": ["Vacancies, alone or with a guest, diffusing along the (101) twin boundary of NiSi (MnP type), in which the moving element changes", "Diffusion of Ge in place of Si, with one Si vacancy, along grain boundaries of NiSi (MnP type), in which the boundary changes"], "method": "Plane-wave PAW r²SCAN, at a cutoff of 480 eV, with no spin–orbit coupling, zero-point energy, tunnelling or entropy. The periodic cell has 224 sites and one defect, 10.1 Å from its images. Its size is fixed, as are the atoms at its second boundary, 13.3 Å away. The perfect crystal's cell has 96 sites, and meshes that are about as dense. A learned potential proposed the defect's forms and the hops between them, some of several atoms at once, within about 4.5 Å of the boundary. An optimiser of ours then relaxed on r²SCAN's forces the forms that might be lowest, and the forms and saddles of the lowest routes, aiming at 0.03 eV/Å, on 4 k-points and with a Gaussian smearing of 0.25 eV. Those runs had no spin. It passed by those of the host's hops that the potential, corrected by the case's DFT results, put about 0.3 eV or more under their route's top. For some lesser hop it found only a path that stays under the route's top, and no saddle. Hops in which atoms pass from site to site in a ring round the cell, or that take an antisite about half its width from the rest of the defect, were left out. Each relaxed hop was traced from end to end, in steps that move no atom by more than about 1 Å, so a short one may have no points but its ends and its top. No frequencies were calculated. Each energy is a single point on 21 k-points, with a search for lower electronic states, extrapolated from a smearing of 0.15 eV. There the program solves a few k-points and interpolates to the rest, and the search's trials take a coarser mesh. The other methods are such single points on r²SCAN's deciding structures, on 21 k-points, scaled to their own volume of NiSi: PBEsol (360 eV, lengths × 0.9978) and RPBE (360 eV, lengths × 1.0162). Lengths, charges and moments are r²SCAN's. A route is a chain of hops that carries Ge on without end, at least partly along the named direction, and its migration barrier is its highest point over that defect's lowest form. A guest and its vacancy or extra atom travel together, within about half the cell's width, so routes on which they part are left out. Of the host's atoms only Si was sent from site to site, so forms and routes with antisites weren't sought, though any that turned up count. They could raise or lower the barrier. Each migration barrier counts from the lowest state in its own cell, so where the boundary binds the mover it can have a higher one than the crystal and still carry more.", "known_errors": "In random cases without a gap, a second search, twice as hard and on another potential, changed the easiest direction's value by 0.03 eV on average (2% of the mean value), and by over 0.1 eV in 4 of 32, and the other direction's by 0.02 eV on average (1% of the mean value), and by over 0.1 eV in 3 of 32. In tests, mostly of metals' grain boundaries, a new search in a cell of about twice the area changed the easiest direction's value by 0.15 eV on average (8% of the mean value), and by over 0.1 eV in 7 of 12, and the other direction's by 0.13 eV on average (6% of the mean value), and by over 0.1 eV in 3 of 11. One ordered boundary or interface at 0 K isn't a real one, which is more disordered and has many routes. ", "lab_check": "Too few measurements could be compared to pass or fail our migration barriers in conducting compounds. The mean error of r²SCAN was 1.56 eV for 3 loosely measured activation energies of guests in films of TiN (205% of their size, with all of ours too high). Such measurements disagree widely, and a film may have open gaps between its grains.", "clean_boundary": {"method": "r²SCAN", "crystal": "MnP type", "disorientation_deg": 85.01, "energy_J_m2": 0.573, "excess_volume_A": 0.15, "roomiest_hole_radius_A": 2.06, "roomiest_hole_radius_in_the_bulk_A": 1.93, "repeat_in_coincidence_cells": 2, "found_by": "A search of 978 trials on interatomic potentials, ranked by the learned PET-MAD, varied the grains' slide, the boundary's number of atoms and its repeat, at the crystal's composition. r²SCAN relaxed the lowest candidates, and this is the lowest of those that ended soundly, or the simplest that ties with it."}, "in_the_perfect_crystal": [{"defect": "Ge in place of Si, with one Si vacancy", "searched": {"PET-MAD": {"starts": 53, "forms": 38, "paths": 226}, "r²SCAN": {"forms": 15, "paths": 4, "further_tops_looked_at": 3}}, "forms": [{"form": "A", "Ge": {"neighbours_A": {"Ni": [2.31, 2.35, 2.36, 2.4, 2.44, 2.53], "Si": [2.62]}, "next_atom_beyond_those_A": 3.04, "Voronoi_volume_A3": 14.0, "from_the_nearest_Si_site_A": 0.14, "Bader_charge_e": 0.22}, "emptiest_Si_site_before_it_was_emptied": {"neighbours_A": {"Ni": [2.26, 2.31, 2.31, 2.36, 2.39, 2.39], "Si": [2.65, 2.65]}, "next_atom_beyond_those_A": 3.16, "Voronoi_volume_A3": 12.3}, "nearest_atom_to_that_site_now_A": 2.26, "Ge_to_that_A": 2.51, "over_the_lowest_form_eV": {"r²SCAN": 0.0}}, {"form": "B", "Ge": {"neighbours_A": {"Ni": [2.32, 2.32, 2.37, 2.45, 2.45, 2.47], "Si": [2.67, 2.67]}, "next_atom_beyond_those_A": 3.15, "Voronoi_volume_A3": 13.2, "from_the_nearest_Si_site_A": 0.12, "Bader_charge_e": 0.19}, "emptiest_Si_site_before_it_was_emptied": {"neighbours_A": {"Ni": [2.26, 2.31, 2.31, 2.36, 2.39, 2.39], "Si": [2.65, 2.65]}, "next_atom_beyond_those_A": 3.16, "Voronoi_volume_A3": 12.3}, "nearest_atom_to_that_site_now_A": 2.25, "Ge_to_that_A": 3.06, "over_the_lowest_form_eV": {"r²SCAN": 0.07}}, {"form": "C", "Ge": {"neighbours_A": {"Ni": [2.31, 2.36, 2.36, 2.43, 2.43, 2.44], "Si": [2.68, 2.68]}, "next_atom_beyond_those_A": 3.14, "Voronoi_volume_A3": 13.0, "from_the_nearest_Si_site_A": 0.01, "Bader_charge_e": 0.2}, "emptiest_Si_site_before_it_was_emptied": {"neighbours_A": {"Ni": [2.26, 2.31, 2.31, 2.36, 2.39, 2.39], "Si": [2.65, 2.65]}, "next_atom_beyond_those_A": 3.16, "Voronoi_volume_A3": 12.3}, "nearest_atom_to_that_site_now_A": 2.25, "Ge_to_that_A": 7.55, "over_the_lowest_form_eV": {"r²SCAN": 0.09}}, {"form": "D", "Ge": {"neighbours_A": {"Ni": [2.31, 2.35, 2.35, 2.41, 2.42, 2.43], "Si": [2.68, 2.74]}, "next_atom_beyond_those_A": 3.14, "Voronoi_volume_A3": 13.0, "from_the_nearest_Si_site_A": 0.02, "Bader_charge_e": 0.21}, "emptiest_Si_site_before_it_was_emptied": {"neighbours_A": {"Ni": [2.26, 2.31, 2.31, 2.36, 2.39, 2.39], "Si": [2.65, 2.65]}, "next_atom_beyond_those_A": 3.16, "Voronoi_volume_A3": 12.3}, "nearest_atom_to_that_site_now_A": 2.25, "Ge_to_that_A": 5.62, "over_the_lowest_form_eV": {"r²SCAN": 0.09}}], "main_hops": [{"hop": 1, "between_forms": ["A", "A"], "atoms_that_move_A": [["Ge", 2.37]], "Ge_at_the_top": {"neighbours_A": {"Ni": [2.17, 2.17]}, "next_atom_beyond_those_A": 2.71, "Voronoi_volume_A3": 15.2, "Bader_charge_e": 0.25}, "top_over_its_two_ends_eV": {"r²SCAN": [0.87, 0.87]}, "top_over_the_lowest_form_eV": {"r²SCAN": 0.87}}, {"hop": 2, "between_forms": ["A", "D"], "atoms_that_move_A": [["Si", 3.2]], "Si_at_the_top": {"neighbours_A": {"Ni": [2.17, 2.17, 2.19, 2.32], "Si": [2.3, 2.52]}, "next_atom_beyond_those_A": 2.89, "Voronoi_volume_A3": 13.0, "Bader_charge_e": 0.47}, "top_over_its_two_ends_eV": {"r²SCAN": [1.49, 1.4]}, "top_over_the_lowest_form_eV": {"r²SCAN": 1.49}}], "lowest_route_in_any_direction": {"hops_in_a_repeat": 14, "repeat_A": 3.35, "highest_hop": 2, "migration_barrier_eV": {"r²SCAN": 1.49, "PBEsol": 1.58, "RPBE": 1.38}}}], "at_the_boundary": [{"defect": "Ge in place of Si, with one Si vacancy", "searched": {"PET-MAD": {"starts": 284, "forms": 387, "paths": 1205}, "r²SCAN": {"forms": 52, "paths": 31, "further_tops_looked_at": 22}}, "forms": [{"form": "A", "Ge": {"height_A": 0.21, "neighbours_A": {"Ni": [2.34, 2.36, 2.37, 2.41, 2.42], "Si": [2.71, 2.73]}, "next_atom_beyond_those_A": 3.09, "Voronoi_volume_A3": 14.2, "from_the_nearest_Si_site_A": 0.03, "Bader_charge_e": 0.26}, "emptiest_Si_site_before_it_was_emptied": {"height_A": 3.19, "neighbours_A": {"Ni": [2.31, 2.35, 2.35, 2.39, 2.4, 2.4], "Si": [2.63, 2.63]}, "next_atom_beyond_those_A": 2.9, "Voronoi_volume_A3": 12.6}, "nearest_atom_to_that_site_now_A": 2.34, "Ge_to_that_A": 5.67, "over_the_lowest_form_eV": {"r²SCAN": 0.0}}, {"form": "B", "Ge": {"height_A": 2.64, "neighbours_A": {"Ni": [2.31, 2.34, 2.37, 2.41, 2.42, 2.56], "Si": [2.58]}, "next_atom_beyond_those_A": 3.02, "Voronoi_volume_A3": 14.1, "from_the_nearest_Si_site_A": 0.22, "Bader_charge_e": 0.23}, "emptiest_Si_site_before_it_was_emptied": {"height_A": 3.19, "neighbours_A": {"Ni": [2.31, 2.35, 2.35, 2.39, 2.4, 2.4], "Si": [2.63, 2.63]}, "next_atom_beyond_those_A": 2.9, "Voronoi_volume_A3": 12.6}, "nearest_atom_to_that_site_now_A": 2.34, "Ge_to_that_A": 2.41, "over_the_lowest_form_eV": {"r²SCAN": 0.03}}, {"form": "C", "Ge": {"height_A": 0.23, "neighbours_A": {"Ni": [2.33, 2.34, 2.35, 2.36, 2.41]}, "next_atom_beyond_those_A": 2.69, "Voronoi_volume_A3": 13.9, "from_the_nearest_Si_site_A": 0.04, "Bader_charge_e": 0.27}, "emptiest_Si_site_before_it_was_emptied": {"height_A": 3.19, "neighbours_A": {"Ni": [2.31, 2.35, 2.35, 2.39, 2.4, 2.4], "Si": [2.63, 2.63]}, "next_atom_beyond_those_A": 2.9, "Voronoi_volume_A3": 12.6}, "nearest_atom_to_that_site_now_A": 2.34, "Ge_to_that_A": 4.56, "over_the_lowest_form_eV": {"r²SCAN": 0.06}}, {"form": "D", "Ge": {"height_A": 0.25, "neighbours_A": {"Ni": [2.35, 2.35, 2.36, 2.4, 2.4]}, "next_atom_beyond_those_A": 2.72, "Voronoi_volume_A3": 14.1, "from_the_nearest_Si_site_A": 0.04, "Bader_charge_e": 0.26}, "emptiest_Si_site_before_it_was_emptied": {"height_A": 3.83, "neighbours_A": {"Ni": [2.27, 2.3, 2.3, 2.32, 2.42, 2.42], "Si": [2.66, 2.66]}, "next_atom_beyond_those_A": 3.14, "Voronoi_volume_A3": 12.4}, "nearest_atom_to_that_site_now_A": 2.27, "Ge_to_that_A": 5.25, "over_the_lowest_form_eV": {"r²SCAN": 0.23}}, {"form": "E", "Ge": {"height_A": 1.81, "neighbours_A": {"Ni": [2.34, 2.34, 2.36, 2.38, 2.47], "Si": [2.69, 2.7, 2.74]}, "next_atom_beyond_those_A": 2.98, "Voronoi_volume_A3": 13.9, "from_the_nearest_Si_site_A": 0.02, "Bader_charge_e": 0.24}, "emptiest_Si_site_before_it_was_emptied": {"height_A": 1.82, "neighbours_A": {"Ni": [2.29, 2.32, 2.32, 2.32, 2.44], "Si": [2.66, 2.67, 2.71]}, "next_atom_beyond_those_A": 2.93, "Voronoi_volume_A3": 13.4}, "nearest_atom_to_that_site_now_A": 2.29, "Ge_to_that_A": 5.24, "over_the_lowest_form_eV": {"r²SCAN": 0.31}}, {"form": "F", "Ge": {"height_A": 0.27, "neighbours_A": {"Ni": [2.33, 2.35, 2.35, 2.41, 2.41], "Si": [2.75, 2.75]}, "next_atom_beyond_those_A": 3.13, "Voronoi_volume_A3": 14.1, "from_the_nearest_Si_site_A": 0.18, "Bader_charge_e": 0.23}, "emptiest_Si_site_before_it_was_emptied": {"height_A": 3.32, "neighbours_A": {"Ni": [2.23, 2.25, 2.25, 2.35, 2.38, 2.39], "Si": [2.64, 2.64]}, "next_atom_beyond_those_A": 3.14, "Voronoi_volume_A3": 12.0}, "nearest_atom_to_that_site_now_A": 2.2, "Ge_to_that_A": 3.1, "over_the_lowest_form_eV": {"r²SCAN": 0.31}}, {"form": "G", "Ge": {"height_A": 1.83, "neighbours_A": {"Ni": [2.33, 2.34, 2.37, 2.41, 2.47], "Si": [2.67, 2.71, 2.74]}, "next_atom_beyond_those_A": 2.94, "Voronoi_volume_A3": 14.1, "from_the_nearest_Si_site_A": 0.08, "Bader_charge_e": 0.24}, "emptiest_Si_site_before_it_was_emptied": {"height_A": 1.82, "neighbours_A": {"Ni": [2.29, 2.32, 2.32, 2.32, 2.44], "Si": [2.66, 2.67, 2.71]}, "next_atom_beyond_those_A": 2.93, "Voronoi_volume_A3": 13.4}, "nearest_atom_to_that_site_now_A": 2.29, "Ge_to_that_A": 3.28, "over_the_lowest_form_eV": {"r²SCAN": 0.31}}, {"form": "H", "Ge": {"height_A": 2.54, "neighbours_A": {"Ni": [2.3, 2.35, 2.37, 2.39, 2.39, 2.4], "Si": [2.67, 2.7]}, "next_atom_beyond_those_A": 3.12, "Voronoi_volume_A3": 12.7, "from_the_nearest_Si_site_A": 0.05, "Bader_charge_e": 0.23}, "emptiest_Si_site_before_it_was_emptied": {"height_A": 1.82, "neighbours_A": {"Ni": [2.29, 2.32, 2.32, 2.32, 2.44], "Si": [2.66, 2.67, 2.71]}, "next_atom_beyond_those_A": 2.93, "Voronoi_volume_A3": 13.4}, "nearest_atom_to_that_site_now_A": 2.21, "Ge_to_that_A": 4.42, "over_the_lowest_form_eV": {"r²SCAN": 0.46}}, {"form": "I", "Ge": {"height_A": 0.86, "neighbours_A": {"Ni": [2.3, 2.34, 2.48, 2.54], "Si": [2.59, 2.81, 2.86]}, "next_atom_beyond_those_A": 3.02, "Voronoi_volume_A3": 16.0, "from_the_nearest_Si_site_A": 1.74, "Bader_charge_e": 0.14}, "emptiest_Si_site_before_it_was_emptied": {"height_A": 1.82, "neighbours_A": {"Ni": [2.29, 2.32, 2.32, 2.32, 2.44], "Si": [2.66, 2.67, 2.71]}, "next_atom_beyond_those_A": 2.93, "Voronoi_volume_A3": 13.4}, "nearest_atom_to_that_site_now_A": 2.17, "Ge_to_that_A": 2.77, "host_atoms_well_off_their_sites": 1, "over_the_lowest_form_eV": {"r²SCAN": 0.64}}, {"form": "J", "Ge": {"height_A": 1.83, "neighbours_A": {"Ni": [2.35, 2.36, 2.36, 2.36, 2.46], "Si": [2.67, 2.72, 2.76, 2.85]}, "next_atom_beyond_those_A": 3.21, "Voronoi_volume_A3": 13.9, "from_the_nearest_Si_site_A": 0.02, "Bader_charge_e": 0.25}, "emptiest_Si_site_before_it_was_emptied": {"height_A": 1.82, "neighbours_A": {"Ni": [2.29, 2.32, 2.32, 2.32, 2.44], "Si": [2.66, 2.67, 2.71]}, "next_atom_beyond_those_A": 2.93, "Voronoi_volume_A3": 13.4}, "nearest_atom_to_that_site_now_A": 1.79, "Ge_to_that_A": 5.27, "host_atoms_well_off_their_sites": 1, "over_the_lowest_form_eV": {"r²SCAN": 0.79}}, {"form": "K", "Ge": {"height_A": 1.62, "neighbours_A": {"Ni": [2.32, 2.45, 2.45, 2.46, 2.46, 2.98, 2.99], "Si": [2.57, 2.62, 2.65, 2.66]}, "next_atom_beyond_those_A": 3.88, "Voronoi_volume_A3": 14.2, "from_the_nearest_Si_site_A": 1.77, "Bader_charge_e": 0.09}, "emptiest_Si_site_before_it_was_emptied": {"height_A": 1.82, "neighbours_A": {"Ni": [2.29, 2.31, 2.32, 2.32, 2.44], "Si": [2.66, 2.67, 2.71]}, "next_atom_beyond_those_A": 2.93, "Voronoi_volume_A3": 13.4}, "nearest_atom_to_that_site_now_A": 1.79, "Ge_to_that_A": 1.79, "over_the_lowest_form_eV": {"r²SCAN": 0.89}}], "main_hops": [{"hop": 1, "between_forms": ["G", "K"], "atoms_that_move_A": [["Ge", 1.71]], "Ge_at_the_top": {"height_A": 1.69, "neighbours_A": {"Ni": [2.26, 2.31, 2.31, 2.63, 2.79], "Si": [2.55, 2.71, 2.77, 2.78]}, "next_atom_beyond_those_A": 3.08, "Voronoi_volume_A3": 14.5, "Bader_charge_e": 0.17}, "top_over_its_two_ends_eV": {"r²SCAN": [0.76, 0.18]}, "top_over_the_lowest_form_eV": {"r²SCAN": 1.07}}, {"hop": 2, "between_forms": ["one that isn't listed", "one that isn't listed"], "atoms_that_move_A": [["Si", 1.73]], "Si_at_the_top": {"height_A": 1.71, "neighbours_A": {"Ni": [2.2, 2.25, 2.26, 2.56, 2.85], "Si": [2.51, 2.67, 2.77, 2.77]}, "next_atom_beyond_those_A": 3.17, "Voronoi_volume_A3": 14.0, "Bader_charge_e": 0.46}, "top_over_the_lowest_form_eV": {"r²SCAN": 1.09}}, {"hop": 3, "between_forms": ["J", "E"], "atoms_that_move_A": [["Si", 1.74]], "Si_at_the_top": {"height_A": 1.71, "neighbours_A": {"Ni": [2.2, 2.25, 2.26, 2.56, 2.83], "Si": [2.51, 2.69, 2.75, 2.77]}, "next_atom_beyond_those_A": 3.18, "Voronoi_volume_A3": 14.0, "Bader_charge_e": 0.45}, "top_over_its_two_ends_eV": {"r²SCAN": [0.3, 0.78]}, "top_over_the_lowest_form_eV": {"r²SCAN": 1.09}}, {"hop": 4, "between_forms": ["one that isn't listed", "one that isn't listed"], "atoms_that_move_A": [["Si", 1.74]], "Si_at_the_top": {"height_A": 1.7, "neighbours_A": {"Ni": [2.2, 2.25, 2.25, 2.57, 2.84], "Si": [2.51, 2.66, 2.77, 2.77]}, "next_atom_beyond_those_A": 3.19, "Voronoi_volume_A3": 14.0, "Bader_charge_e": 0.46}, "top_over_the_lowest_form_eV": {"r²SCAN": 1.09}}, {"hop": 5, "between_forms": ["G", "one that isn't listed"], "atoms_that_move_A": [["Si", 2.53]], "Si_at_the_top": {"height_A": 0.5, "neighbours_A": {"Ni": [2.11, 2.12]}, "next_atom_beyond_those_A": 2.41, "Voronoi_volume_A3": 15.9, "Bader_charge_e": 0.72}, "top_over_the_lowest_form_eV": {"r²SCAN": 1.1}}, {"hop": 6, "between_forms": ["H", "I"], "atoms_that_move_A": [["Ge", 1.7], ["Ni", 1.48], ["Si", 0.95]], "Ge_at_the_top": {"height_A": 2.25, "neighbours_A": {"Ni": [2.34, 2.34, 2.34, 2.42, 2.51, 2.51], "Si": [2.76, 2.77]}, "next_atom_beyond_those_A": 3.05, "Voronoi_volume_A3": 13.6, "Bader_charge_e": 0.22}, "top_over_its_two_ends_eV": {"r²SCAN": [0.79, 0.61]}, "top_over_the_lowest_form_eV": {"r²SCAN": 1.25}}, {"hop": 7, "between_forms": ["E", "one that isn't listed"], "atoms_that_move_A": [["Si", 3.25]], "Si_at_the_top": {"height_A": 2.52, "neighbours_A": {"Ni": [2.21, 2.26, 2.34, 2.39], "Si": [2.42, 2.53, 2.54]}, "next_atom_beyond_those_A": 2.89, "Voronoi_volume_A3": 13.7, "Bader_charge_e": 0.4}, "top_over_the_lowest_form_eV": {"r²SCAN": 1.31}}, {"hop": 8, "between_forms": ["one that isn't listed", "one that isn't listed"], "atoms_that_move_A": [["Si", 2.92]], "Si_at_the_top": {"height_A": 1.52, "neighbours_A": {"Ni": [2.14, 2.2, 2.2]}, "next_atom_beyond_those_A": 2.59, "Voronoi_volume_A3": 15.4, "Bader_charge_e": 0.65}, "top_over_the_lowest_form_eV": {"r²SCAN": 1.37}}, {"hop": 9, "between_forms": ["F", "D"], "atoms_that_move_A": [["Si", 3.05]], "Si_at_the_top": {"height_A": 3.32, "neighbours_A": {"Ni": [2.16, 2.16]}, "next_atom_beyond_those_A": 2.45, "Voronoi_volume_A3": 14.2, "Bader_charge_e": 0.53}, "top_over_its_two_ends_eV": {"r²SCAN": [1.1, 1.19]}, "top_over_the_lowest_form_eV": {"r²SCAN": 1.41}}], "lowest_route_along_[010]": {"hops_in_a_repeat": 22, "repeat_A": {"[010]": 6.69, "[-101]": 0.0}, "highest_hop": 5, "migration_barrier_eV": {"r²SCAN": 1.1, "PBEsol": 1.15, "RPBE": 1.03}}, "lowest_route_along_[-101]": {"hops_in_a_repeat": 42, "repeat_A": {"[010]": 0.0, "[-101]": 7.56}, "highest_hop": 9, "migration_barrier_eV": {"r²SCAN": 1.41, "PBEsol": 1.46, "RPBE": 1.29}}}], "result": {"in the perfect crystal": {"migration_barrier_eV": {"r²SCAN": 1.49, "PBEsol": 1.58, "RPBE": 1.38}}, "along [010]": {"migration_barrier_eV": {"r²SCAN": 1.1, "PBEsol": 1.15, "RPBE": 1.03}}, "along [-101]": {"migration_barrier_eV": {"r²SCAN": 1.41, "PBEsol": 1.46, "RPBE": 1.29}}, "segregation_energy_eV_negative_if_bound": {"r²SCAN": 0.05, "PBEsol": 0.08, "RPBE": 0.03}, "easiest_top_over_the_lowest_state_in_the_perfect_crystal_eV": {"r²SCAN": 1.15, "PBEsol": 1.23, "RPBE": 1.07}, "easiest_direction_less_the_perfect_crystal_eV": {"r²SCAN": -0.39, "PBEsol": -0.43, "RPBE": -0.35}, "agreement": "The methods agree on the sign. In r²SCAN, PBEsol and RPBE the migration barrier is lower along the boundary. They span 0.08 eV, or 19% of the largest.", "with_the_segregation_energy_counted": {"about": "That difference plus the segregation energy is the change in the activation energy of the flux that this defect carries, while it's dilute and in equilibrium with the perfect crystal. A strongly bound one soon fills its sites, and then gains less. Another defect may carry more.", "easiest_direction_less_the_perfect_crystal_eV": {"r²SCAN": -0.34, "PBEsol": -0.35, "RPBE": -0.31}, "agreement": "The methods agree on the sign. In r²SCAN, PBEsol and RPBE that flux has a lower activation energy along the boundary. They span 0.04 eV, or 11% of the largest."}, "log10_rates": {"about": "The common logarithm of (kT/h) exp(−E/kT), per second, with that migration barrier as E. The prefactor is assumed, and entropies and correlation are left out, so it may be off by a few powers of ten. It's for a defect that is already there.", "at_100_C": {"easiest direction": {"r²SCAN": -2.0, "PBEsol": -2.6, "RPBE": -1.0, "spread": 1.6}, "perfect crystal": {"r²SCAN": -7.2, "PBEsol": -8.4, "RPBE": -5.7, "spread": 2.7}}, "at_400_C": {"easiest direction": {"r²SCAN": 4.9, "PBEsol": 4.5, "RPBE": 5.4, "spread": 0.9}, "perfect crystal": {"r²SCAN": 2.0, "PBEsol": 1.3, "RPBE": 2.8, "spread": 1.5}}}}, "structures": {"of": "Ge in place of Si, with one Si vacancy, at the boundary, relaxed in r²SCAN", "cell_A": [[6.6893, 7.5588, 0.0], [-6.6893, 7.5588, 0.0], [0.0, 0.0, 26.6576]], "boundary_at_z_A": 13.33, "symbols": "Ni Ni Ni Ni Ni Ni Ni Ni Ni Ni Ni Ni Ni Ni Ni Ni Ni Ni Ni Ni Ni Ni Ni Ni Si Si Si Si Si Si Si Si Si Si Si Si Si Si Si Si Ni Ni Ni Ni Ni Ni Ni Ni Ni Ni Ni Ni Ni Ni Ni Ni Ni Ni Ni Ni Ni Ni Ni Ni Ni Ni Ni Ni Ni Ni Ni Ni Ni Ni Ni Ni Ni Ni Ni Ni Ni Ni Ni Ni Ni Ni Ni Ni Ni Ni Ni Ni Ni Ni Ni Ni Ni Ni Ni Ni Ni Ni Ni Ni Ni Ni Ni Ni Ni Ni Ni Ni Ni Ni Ni Ni Ni Ni Ni Ni Ni Ni Ni Ni Ni Ni Ni Ni Si Si Si Si Si Si Si Si Si Si Si Si Si Si Si Si Si Si Si Si Si Si Si Si Si Si Si Si Si Si Si Si Si Si Si Si Si Si Si Si Si Si Si Si Si Si Si Si Si Si Si Si Si Si Si Si Si Si Si Si Si Si Si Si Si Si Si Si Si Si Si Si Si Si Si Si Si Si Si Si Si Si Si Si Si Si Si Si Si Si Si Si Si Si Ge", "lowest_form_A": [[0.57, 6.38, 0.34], [4.44, 6.38, 0.34], [0.96, 4.14, 1.7], [4.05, 4.14, 1.7], [2.51, 0.21, 1.78], [5.85, 0.26, 1.91], [5.85, 4.04, 24.75], [2.51, 3.99, 24.88], [0.96, 0.36, 24.96], [4.05, 0.36, 24.96], [4.44, 2.61, 26.31], [0.57, 2.6, 26.31], [0.57, 13.94, 0.34], [4.44, 13.94, 0.34], [0.96, 11.7, 1.7], [4.05, 11.7, 1.7], [2.51, 7.77, 1.78], [5.85, 7.82, 1.91], [5.85, 11.6, 24.75], [2.51, 11.55, 24.88], [0.96, 7.92, 24.96], [4.05, 7.92, 24.96], [4.44, 10.16, 26.31], [0.57, 10.16, 26.31], [2.51, 5.13, 0.21], [5.85, 4.46, 0.3], [0.84, 1.82, 1.82], [4.18, 1.82, 1.82], [0.84, 5.6, 24.84], [4.18, 5.6, 24.84], [5.85, 0.68, 26.36], [2.51, 1.35, 26.45], [2.51, 12.69, 0.21], [5.85, 12.02, 0.3], [0.84, 9.38, 1.82], [4.18, 9.38, 1.82], [0.84, 13.16, 24.84], [4.18, 13.16, 24.84], [5.85, 8.24, 26.36], [2.51, 8.91, 26.45], [0.83, 2.87, 4.03], [4.18, 2.87, 4.03], [2.51, 6.61, 4.14], [5.85, 6.57, 4.14], [4.18, 0.66, 5.46], [0.84, 0.66, 5.46], [5.86, 4.37, 5.51], [2.51, 4.37, 5.55], [4.18, 6.99, 7.79], [0.83, 6.98, 7.82], [5.85, 3.14, 7.87], [2.51, 3.14, 7.88], [0.83, 4.78, 9.19], [4.18, 4.75, 9.21], [5.86, 0.93, 9.3], [2.51, 0.93, 9.3], [0.82, 3.53, 11.43], [4.18, 3.58, 11.55], [5.78, 7.23, 11.6], [2.57, 7.23, 11.61], [2.18, 4.97, 12.99], [6.17, 4.99, 12.99], [6.13, 1.22, 13.69], [2.22, 1.19, 13.68], [5.61, 3.46, 14.91], [2.64, 3.43, 15.04], [4.13, 7.39, 15.16], [0.83, 7.34, 15.27], [5.8, 4.71, 17.36], [2.5, 4.69, 17.36], [4.2, 0.97, 17.46], [0.83, 0.97, 17.47], [2.54, 6.9, 18.81], [5.86, 6.92, 18.8], [0.83, 3.2, 18.83], [4.19, 3.2, 18.87], [2.51, 0.59, 21.12], [5.86, 0.58, 21.15], [0.84, 4.43, 21.2], [4.19, 4.43, 21.2], [5.86, 2.79, 22.52], [2.51, 2.83, 22.52], [0.83, 6.64, 22.63], [4.19, 6.64, 22.64], [0.83, 10.42, 4.03], [4.18, 10.42, 4.03], [2.51, 14.17, 4.13], [5.85, 14.13, 4.14], [4.18, 8.21, 5.46], [0.84, 8.22, 5.46], [5.86, 11.93, 5.5], [2.51, 11.92, 5.54], [4.18, 14.55, 7.78], [0.84, 14.54, 7.82], [5.84, 10.69, 7.87], [2.51, 10.7, 7.87], [0.84, 12.34, 9.19], [4.18, 12.3, 9.2], [5.86, 8.48, 9.3], [2.5, 8.49, 9.3], [0.84, 11.09, 11.45], [4.18, 11.12, 11.55], [5.71, 14.78, 11.65], [2.66, 14.78, 11.63], [2.25, 12.56, 12.98], [6.12, 12.53, 12.99], [6.15, 8.74, 13.67], [2.22, 8.78, 13.69], [5.71, 10.99, 15.03], [2.76, 11.01, 14.91], [4.22, 14.95, 15.12], [0.84, 14.86, 15.25], [5.85, 12.26, 17.36], [2.57, 12.28, 17.34], [4.17, 8.53, 17.47], [0.83, 8.49, 17.52], [2.5, 14.48, 18.8], [5.82, 14.46, 18.81], [0.84, 10.74, 18.86], [4.17, 10.75, 18.87], [2.51, 8.14, 21.11], [5.85, 8.15, 21.16], [0.84, 12.0, 21.21], [4.16, 11.98, 21.2], [5.85, 10.35, 22.52], [2.5, 10.38, 22.52], [0.83, 14.21, 22.64], [4.18, 14.2, 22.63], [0.83, 6.3, 2.58], [4.18, 6.3, 2.58], [5.85, 4.37, 3.2], [2.51, 4.4, 3.32], [2.51, 1.3, 3.83], [5.85, 1.3, 3.88], [4.18, 5.95, 5.69], [0.84, 5.96, 5.69], [4.18, 2.86, 6.3], [0.83, 2.86, 6.3], [5.86, 0.94, 7.03], [2.51, 0.94, 7.04], [5.85, 5.4, 7.64], [2.5, 5.41, 7.66], [0.84, 2.49, 9.44], [4.18, 2.5, 9.5], [4.18, 6.96, 10.03], [0.81, 6.98, 10.13], [5.88, 5.05, 10.75], [2.49, 5.05, 10.75], [5.85, 1.98, 11.51], [2.51, 1.98, 11.51], [0.81, 6.9, 13.06], [4.15, 2.4, 13.52], [0.83, 3.12, 13.66], [2.49, 5.75, 15.18], [5.86, 5.73, 15.21], [2.51, 1.26, 15.92], [5.95, 1.42, 15.96], [0.83, 3.19, 16.52], [4.22, 3.17, 16.63], [4.17, 6.28, 17.17], [0.83, 6.26, 17.24], [2.51, 1.63, 19.0], [5.88, 1.62, 18.99], [2.52, 4.7, 19.63], [5.88, 4.7, 19.61], [0.83, 6.64, 20.35], [4.2, 6.62, 20.37], [0.83, 2.18, 20.96], [4.19, 2.16, 20.97], [5.86, 5.08, 22.77], [2.51, 5.08, 22.82], [2.51, 0.62, 23.34], [5.86, 0.59, 23.46], [0.83, 2.52, 24.07], [4.18, 2.52, 24.07], [0.83, 13.86, 2.58], [4.18, 13.86, 2.58], [5.85, 11.93, 3.19], [2.51, 11.96, 3.32], [2.51, 8.86, 3.83], [5.85, 8.86, 3.89], [4.18, 13.51, 5.68], [0.84, 13.52, 5.69], [4.18, 10.41, 6.3], [0.83, 10.42, 6.3], [5.86, 8.49, 7.03], [2.5, 8.49, 7.03], [5.85, 12.95, 7.63], [2.51, 12.96, 7.65], [0.84, 10.06, 9.46], [4.18, 10.04, 9.5], [4.19, 14.51, 10.01], [0.86, 14.54, 10.13], [5.85, 12.61, 10.75], [2.51, 12.6, 10.75], [5.85, 9.53, 11.5], [2.51, 9.53, 11.51], [0.86, 14.46, 13.04], [4.18, 13.79, 13.16], [4.21, 9.94, 13.52], [0.84, 10.74, 13.72], [2.53, 13.3, 15.18], [5.86, 13.32, 15.16], [2.41, 8.97, 15.96], [5.85, 8.82, 15.92], [4.14, 10.72, 16.63], [4.19, 13.85, 17.16], [0.84, 13.74, 17.22], [2.48, 9.18, 18.98], [5.85, 9.18, 19.01], [2.48, 12.27, 19.6], [5.84, 12.26, 19.63], [0.83, 14.2, 20.37], [4.17, 14.18, 20.37], [0.84, 9.74, 20.95], [4.17, 9.72, 20.97], [5.85, 12.64, 22.77], [2.51, 12.64, 22.83], [2.51, 8.18, 23.34], [5.85, 8.15, 23.46], [0.83, 10.08, 24.07], [4.18, 10.08, 24.07], [4.18, 6.24, 13.12]], "top_of_the_easiest_route_A": [[0.57, 6.38, 0.34], [4.44, 6.38, 0.34], [0.96, 4.14, 1.7], [4.05, 4.14, 1.7], [2.51, 0.21, 1.78], [5.85, 0.26, 1.91], [5.85, 4.04, 24.75], [2.51, 3.99, 24.88], [0.96, 0.36, 24.96], [4.05, 0.36, 24.96], [4.44, 2.61, 26.31], [0.57, 2.6, 26.31], [0.57, 13.94, 0.34], [4.44, 13.94, 0.34], [0.96, 11.7, 1.7], [4.05, 11.7, 1.7], [2.51, 7.77, 1.78], [5.85, 7.82, 1.91], [5.85, 11.6, 24.75], [2.51, 11.55, 24.88], [0.96, 7.92, 24.96], [4.05, 7.92, 24.96], [4.44, 10.16, 26.31], [0.57, 10.16, 26.31], [2.51, 5.13, 0.21], [5.85, 4.46, 0.3], [0.84, 1.82, 1.82], [4.18, 1.82, 1.82], [0.84, 5.6, 24.84], [4.18, 5.6, 24.84], [5.85, 0.68, 26.36], [2.51, 1.35, 26.45], [2.51, 12.69, 0.21], [5.85, 12.02, 0.3], [0.84, 9.38, 1.82], [4.18, 9.38, 1.82], [0.84, 13.16, 24.84], [4.18, 13.16, 24.84], [5.85, 8.24, 26.36], [2.51, 8.91, 26.45], [0.84, 2.87, 4.02], [4.19, 2.87, 4.03], [2.52, 6.61, 4.13], [5.86, 6.57, 4.14], [4.18, 0.66, 5.45], [0.85, 0.67, 5.46], [5.87, 4.37, 5.5], [2.52, 4.37, 5.54], [4.22, 6.99, 7.76], [0.85, 7.0, 7.8], [5.88, 3.14, 7.87], [2.52, 3.16, 7.87], [0.9, 4.82, 9.18], [4.18, 4.77, 9.2], [5.88, 0.94, 9.26], [2.5, 0.94, 9.3], [0.82, 3.57, 11.41], [4.16, 3.62, 11.52], [5.72, 7.23, 11.62], [2.68, 7.25, 11.65], [2.27, 4.95, 13.01], [6.07, 5.0, 13.0], [6.05, 1.17, 13.72], [2.27, 1.19, 13.67], [5.7, 3.44, 15.05], [2.59, 3.43, 15.05], [4.14, 7.34, 15.18], [0.77, 7.27, 15.28], [5.84, 4.69, 17.37], [2.48, 4.69, 17.38], [4.15, 0.95, 17.48], [0.8, 0.98, 17.46], [2.5, 6.9, 18.8], [5.84, 6.9, 18.8], [0.81, 3.19, 18.84], [4.16, 3.19, 18.88], [2.49, 0.58, 21.12], [5.84, 0.58, 21.16], [0.83, 4.43, 21.21], [4.16, 4.42, 21.21], [5.85, 2.79, 22.52], [2.5, 2.83, 22.53], [0.82, 6.64, 22.64], [4.18, 6.64, 22.63], [0.84, 10.43, 4.02], [4.2, 10.43, 4.02], [2.51, 14.17, 4.13], [5.86, 14.14, 4.14], [4.2, 8.22, 5.44], [0.85, 8.22, 5.44], [5.86, 11.93, 5.49], [2.52, 11.93, 5.54], [4.19, 14.56, 7.77], [0.85, 14.55, 7.82], [5.85, 10.71, 7.86], [2.54, 10.71, 7.86], [0.84, 12.35, 9.19], [4.23, 12.34, 9.16], [5.88, 8.51, 9.3], [2.54, 8.51, 9.21], [0.88, 11.2, 11.43], [4.34, 11.3, 11.45], [5.75, 14.77, 11.62], [2.66, 14.77, 11.63], [2.37, 12.48, 12.96], [6.18, 12.57, 12.99], [6.2, 8.69, 13.64], [2.08, 8.67, 13.78], [5.76, 10.99, 15.04], [2.58, 10.96, 15.04], [4.16, 14.9, 15.14], [0.87, 14.84, 15.24], [5.82, 12.24, 17.39], [2.48, 12.23, 17.36], [4.19, 8.51, 17.48], [0.81, 8.54, 17.5], [2.49, 14.46, 18.8], [5.82, 14.46, 18.81], [0.82, 10.75, 18.85], [4.17, 10.74, 18.86], [2.5, 8.14, 21.12], [5.85, 8.14, 21.16], [0.84, 11.98, 21.2], [4.16, 11.98, 21.21], [5.84, 10.35, 22.52], [2.5, 10.38, 22.53], [0.82, 14.2, 22.64], [4.17, 14.2, 22.64], [0.84, 6.3, 2.58], [4.19, 6.3, 2.58], [5.86, 4.37, 3.19], [2.51, 4.41, 3.31], [2.51, 1.31, 3.83], [5.86, 1.31, 3.88], [4.2, 5.95, 5.67], [0.85, 5.96, 5.68], [4.2, 2.87, 6.3], [0.84, 2.88, 6.3], [5.87, 0.94, 7.01], [2.51, 0.95, 7.04], [5.87, 5.4, 7.64], [2.53, 5.43, 7.63], [0.84, 2.52, 9.45], [4.18, 2.51, 9.48], [4.17, 7.01, 10.0], [0.92, 7.1, 10.13], [5.86, 5.07, 10.76], [2.52, 5.1, 10.78], [2.51, 1.99, 11.51], [0.86, 6.9, 13.02], [4.17, 6.33, 13.16], [4.14, 2.56, 13.53], [0.8, 3.07, 13.6], [2.47, 5.74, 15.17], [5.83, 5.77, 15.17], [2.48, 1.26, 15.92], [5.83, 1.26, 15.94], [0.8, 3.19, 16.54], [4.15, 3.16, 16.65], [4.16, 6.25, 17.18], [0.8, 6.25, 17.25], [2.48, 1.61, 19.01], [5.83, 1.61, 19.04], [2.49, 4.7, 19.64], [5.84, 4.7, 19.64], [0.82, 6.63, 20.37], [4.17, 6.63, 20.37], [0.82, 2.17, 20.97], [4.17, 2.16, 20.98], [5.85, 5.08, 22.77], [2.5, 5.08, 22.83], [2.5, 0.62, 23.35], [5.85, 0.59, 23.47], [0.83, 2.52, 24.07], [4.18, 2.52, 24.07], [0.84, 13.86, 2.58], [4.18, 13.86, 2.58], [5.86, 11.93, 3.19], [2.51, 11.96, 3.31], [2.52, 8.87, 3.82], [5.86, 8.86, 3.88], [4.19, 13.51, 5.67], [0.85, 13.52, 5.7], [4.2, 10.42, 6.29], [0.85, 10.42, 6.3], [5.87, 8.51, 7.03], [2.53, 8.5, 7.0], [5.88, 12.97, 7.62], [2.52, 12.97, 7.65], [0.9, 10.06, 9.48], [4.17, 10.07, 9.54], [4.2, 14.54, 10.0], [0.83, 14.56, 10.14], [5.96, 12.7, 10.7], [2.54, 12.62, 10.7], [5.78, 9.55, 11.56], [0.85, 14.43, 13.02], [4.24, 13.83, 13.14], [3.16, 10.2, 12.82], [0.76, 10.66, 13.62], [2.52, 13.27, 15.15], [5.81, 13.27, 15.18], [2.48, 8.8, 15.96], [5.84, 8.82, 15.84], [0.81, 10.74, 16.54], [4.18, 10.7, 16.6], [4.16, 13.81, 17.18], [0.82, 13.81, 17.22], [2.5, 9.17, 19.01], [5.84, 9.16, 19.03], [2.5, 12.26, 19.63], [5.83, 12.26, 19.65], [0.82, 14.18, 20.36], [4.16, 14.18, 20.38], [0.83, 9.72, 20.97], [4.17, 9.72, 20.97], [5.84, 12.64, 22.78], [2.5, 12.64, 22.83], [2.51, 8.18, 23.34], [5.85, 8.14, 23.47], [0.83, 10.08, 24.07], [4.18, 10.08, 24.08], [5.92, 1.99, 11.52]]}, "run_times": ["search for forms and paths on the learned potential PET-MAD (223 atoms): 17,829 s on 16 vCPUs (AMD EPYC 9755).", "r²SCAN relaxations of forms, paths and saddles in the DFT code, 24 runs (223 atoms): 18 to 198 s each on one H100.", "force constants on the learned potential PET-MAD, from which DFT's optimiser starts, 21 runs (223 atoms): 81 to 685 s each on 8 vCPUs (AMD EPYC 9755).", "search for forms and paths on the learned potential PET-MAD, 13 runs (95 to 223 atoms): 2 to 1,176 s each on 8 vCPUs (AMD EPYC, AMD EPYC 9755, Intel Xeon).", "r²SCAN single point, with a search for lower electronic states, in the DFT code, 20 runs (223 atoms): 54 to 67 s each on one H100.", "PBEsol stresses of the perfect crystal, for its lattice, in the DFT code (8 atoms): 54 s on 16 vCPUs (AMD EPYC).", "PBEsol single point, with a search for lower electronic states, in the DFT code, 6 runs (223 atoms): 28 to 39 s each on one H100.", "RPBE stresses of the perfect crystal, for its lattice, in the DFT code (8 atoms): 49 s on 16 vCPUs (AMD EPYC).", "RPBE single point, with a search for lower electronic states, in the DFT code, 6 runs (223 atoms): 29 to 33 s each on one H100.", "r²SCAN single point, with a search for lower electronic states, in the DFT code (224 atoms): 55 s on one H200.", "PBEsol single point, with a search for lower electronic states, in the DFT code (224 atoms): 27 s on one H200.", "RPBE single point, with a search for lower electronic states, in the DFT code (224 atoms): 39 s on one H200.", "r²SCAN relaxations of forms, paths and saddles in the DFT code, 18 runs (95 atoms): 161 to 779 s each on 8 vCPUs (AMD EPYC 9755).", "r²SCAN single point, with a search for lower electronic states, in the DFT code, 7 runs (95 to 96 atoms): 413 to 676 s each on 8 vCPUs (AMD EPYC, AMD EPYC 9755).", "PBEsol single point, with a search for lower electronic states, in the DFT code, 3 runs (95 to 96 atoms): 172 to 403 s each on 8 vCPUs (AMD EPYC, AMD EPYC 9755).", "RPBE single point, with a search for lower electronic states, in the DFT code, 3 runs (95 to 96 atoms): 156 to 243 s each on 8 vCPUs (AMD EPYC, AMD EPYC 9755)."]}